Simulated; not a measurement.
{"formula": "CuAs3O8", "space_group": "C2/m", "property": "Seebeck coefficient against doping and temperature", "of": {"carriers": "electrons"}, "method": {"name": "Boltzmann equation at a constant relaxation time, on HSE06's bands with spin–orbit coupling", "program": "The DFT code and BoltzTraP2 26.3.1", "known_error": "In our tests on five undoped semimetals at 300 K, it had the wrong sign in two, and missed the measured coefficients by 8 to 79 μV/K, while it gave another, Fe₂VAl, a false gap of about 1 eV. In later tests with the DFT code on ScAs and WSi₂, whose bands overlap by over 1 eV, it had the right signs, and missed their small coefficients by up to 7 μV/K. In our tests on 16 doped crystals with gaps under 1 eV in r²SCAN, it missed 66 measured coefficients by 20 μV/K in the median, and nine in ten by under 70. Our tests had bands that were fitted to HSE06's levels at fewer k-points."}, "notes": ["Each mass is that of one parabolic band with as many electrons and the same conductivity or Seebeck coefficient. Those are of the electrons alone, and count the undoped crystal's own among them.", "The values without an axis are for grains of all orientations side by side. In so low a symmetry the axes are the conductivity's principal ones, which are found anew at each doping and temperature.", "While one sign of carrier conducts, the coefficient depends on how the relaxation time changes with energy, and not on its length. The second set of values has scattering in proportion to the density of states, which in doped crystals missed measurements by more, nearly always falling short, and sometimes had the wrong sign.", "The highest power factor is sought among the dopings of 10¹⁷ to 10²¹ per cm³ that give the coefficient the carriers' own sign, and leave the Fermi level within 0.5 eV of the gap.", "Doping only moves the Fermi level in the static crystal's bands, which is crude at 10²¹ per cm³. Phonon drag and polarons are left out, and whether the crystal can be so doped or so heated isn't calculated.", "The remaining notes are on the crystal's structure and ground state.", "r²SCAN binds monovalent Cu in oxides too weakly against divalent Cu and the metal, by about 0.1 eV for each Cu atom in our test against measurement. So it makes Cu₂O unstable against CuO and Cu, though the real one is stable.", "r²SCAN puts Cu's and Ag's filled d levels too high, so such a compound's gap is typically 0.8 to 1.5 eV too narrow, and can close."], "caution": "Some of these results are doubtful; see the notes after them.", "values": {"net_doping_per_cm3": [1e+18, 1e+19, 1e+20, 1e+21], "seebeck_coefficient_microvolt_per_K": {"300 K": [-446, -252, -89, -19], "600 K": [-533, -336, -152, -38], "900 K": [-504, -385, -197, -56]}, "seebeck_coefficient_with_scattering_by_density_of_states_microvolt_per_K": {"300 K": [-405, -213, -62, -12], "600 K": [-488, -292, -113, -20], "900 K": [-489, -338, -151, -28]}, "seebeck_coefficient_by_axis_microvolt_per_K": {"best conducting": {"300 K": [-446, -252, -89, -23], "600 K": [-534, -338, -155, -45], "900 K": [-520, -390, -202, -65]}, "second": {"300 K": [-442, -248, -85, -17], "600 K": [-525, -329, -145, -34], "900 K": [-503, -375, -187, -48]}, "third": {"300 K": [-456, -262, -95, -5], "600 K": [-542, -345, -158, -13], "900 K": [-450, -387, -197, -23]}}, "conductivity_over_relaxation_time_1e18_per_ohm_m_s": {"300 K": [0.047, 0.47, 4.6, 36], "600 K": [0.046, 0.46, 4.5, 35], "900 K": [0.078, 0.45, 4.4, 34]}, "conductivity_over_relaxation_time_by_axis_1e18_per_ohm_m_s": {"best conducting": {"300 K": [0.075, 0.75, 7.4, 65], "600 K": [0.074, 0.74, 7.3, 65], "900 K": [0.13, 0.73, 7.1, 64]}, "second": {"300 K": [0.047, 0.47, 4.4, 29], "600 K": [0.044, 0.44, 4.2, 28], "900 K": [0.072, 0.41, 3.9, 27]}, "third": {"300 K": [0.019, 0.19, 2.1, 13], "600 K": [0.02, 0.2, 2.1, 13], "900 K": [0.037, 0.2, 2.0, 12]}}, "undoped_seebeck_coefficient_microvolt_per_K": {"600 K": -701, "900 K": -497}, "undoped_seebeck_coefficient_with_scattering_by_density_of_states_microvolt_per_K": {"600 K": -787, "900 K": -525}, "undoped_seebeck_coefficient_by_axis_microvolt_per_K": {"best conducting": {"600 K": -751, "900 K": -528}, "second": {"600 K": -739, "900 K": -508}, "third": {"600 K": -475, "900 K": -378}}, "undoped_conductivity_over_relaxation_time_1e18_per_ohm_m_s": {"600 K": 0.0015, "900 K": 0.052}, "undoped_conductivity_over_relaxation_time_by_axis_1e18_per_ohm_m_s": {"best conducting": {"600 K": 0.0023, "900 K": 0.084}, "second": {"600 K": 0.0014, "900 K": 0.048}, "third": {"600 K": 0.00075, "900 K": 0.026}}, "undoped_carriers_of_each_sign_per_cm3": {"600 K": 3e+16, "900 K": 1.1e+18}, "fermi_level_above_the_conduction_band_bottom_eV": {"300 K": [-0.07, 0.0, 0.11, 0.48], "600 K": [-0.19, -0.07, 0.09, 0.47], "900 K": [-0.29, -0.15, 0.05, 0.46]}, "conductivity_mass_in_electron_masses": {"300 K": [0.6, 0.6, 0.61, 0.79], "600 K": [0.61, 0.61, 0.62, 0.8], "900 K": [0.63, 0.63, 0.65, 0.82]}, "seebeck_mass_in_electron_masses": {"300 K": [0.69, 0.69, 0.67, 0.63], "600 K": [0.68, 0.68, 0.67, 0.63], "900 K": [0.67, 0.67, 0.67, 0.63]}, "highest_power_factor_over_relaxation_time_1e10_W_per_m_K2_s": {"300 K": 4.0, "600 K": 11, "900 K": 18}, "doping_at_that_power_factor_per_cm3": {"300 K": 5e+19, "600 K": 1e+20, "900 K": 2e+20}, "seebeck_coefficient_at_that_power_factor_microvolt_per_K": {"300 K": -135, "600 K": -139, "900 K": -146}, "gap_of_these_bands_eV": 0.96}, "structure": {"cell": {"a": 8.058, "b": 5.256, "c": 7.549, "beta": 98.7}, "sites": [["Cu", "2a", 0, 0, 0], ["As", "2c", 0, 0, 0.5], ["As", "4i", 0.3257, 0, 0.2958], ["O", "4i", 0.2212, 0, 0.4775], ["O", "4i", 0.2253, 0, 0.0906], ["O", "8j", 0.0401, 0.2421, 0.6785]], "relaxed_in": "r²SCAN", "starting_structure": "a calculated one from the Open Quantum Materials Database"}, "ground_state": {"method": "r²SCAN", "program": "dft", "energy_above_hull_meV_per_atom": 100, "magnetic_order": "none"}, "notes_on_the_results": {"notes": ["HSE06's levels were calculated at every k-point. A rough fit to them, from r²SCAN's bands, served only to choose the first of those k-points.", "The bands have a gap of 0.96 eV, against a gap of 0.13 eV in r²SCAN with spin–orbit coupling. HSE06 was made self-consistent on a thin k-mesh, which can widen a narrow gap by about 0.05 eV.", "Within 0.3 eV of their bottom, the conduction bands have minima at Γ (one valley).", "The sums count the calculated bands' states within 1.2 eV of the band edges, with BoltzTraP2's limit on the Fermi function's argument (fd._FD_XMAX) set to 60. For the second set, our script finds the mean squared velocity at each energy in bins of 0.005 meV, on up to eight randomly shifted k-meshes.", "BoltzTraP2 interpolated the bands from 219 k-points that symmetry leaves distinct, and misses further points near the edges by about 1 meV. As a check, the sums were repeated with those further points in the interpolation, with other random shifts. That changes the given tables of Seebeck coefficients and conductivities by 1% or less, with a coefficient's size taken as at least 86 μV/K and at most 500.", "The undoped crystal's own electrons and holes change the coefficient by 10 μV/K or more up to 10¹⁸ per cm³ at 900 K, and the second set's often at heavier doping and lower temperature too. Those values hang on the gap, and on giving electrons and holes the same relaxation time.", "The undoped values hang on the gap, and the coefficient above all on the assumption that electrons and holes have the same relaxation time. At 600 K they hold only for a perfect crystal, since a real one's defects can outnumber so few carriers. At 300 K so few carriers cross the gap that they aren't given.", "The remaining notes are on the crystal's structure and ground state.", "The crystal's relaxation moved far from the starting structure."]}, "run_times": {"this_property": ["r²SCAN+SOC single point with band energies, 7 runs (12 atoms, 120 k-points): from 18 s (bands at 11 k-points) to 40 s (bands at 96 k-points) on 16 vCPUs, summing to 3.1 min.", "Gaussian-process model of a hybrid's correction to the bands, 5 runs: 1 to 2 s each on 4 vCPUs (AMD EPYC), summing to 8 s.", "HSE06+SOC single point with band energies, 4 runs (12 atoms, 24 k-points, light settings): from 47 s to 2.4 min (both of those: bands at 14 k-points) on 16 vCPUs (Intel Xeon), summing to 6.5 min.", "HSE06+SOC single point with band energies, 2 runs (12 atoms, 24 k-points, light settings): 10 min (bands at 165 k-points) and 13 min (bands at 166 k-points) on 16 vCPUs (Intel Xeon).", "BoltzTraP2, band interpolation and Boltzmann transport, 2 runs (12 atoms, 5 bands): 9 s (219 irreducible k-points) and 15 s (259 irreducible k-points) on 4 vCPUs (AMD EPYC).", "BoltzTraP2, band interpolation and search for valleys (12 atoms, 5 bands, 219 irreducible k-points): 3 s on 4 vCPUs (AMD EPYC).", "Together these used 8.7 vCPU-hours."]}}